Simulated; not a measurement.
{"formula": "Co2Ge3S3", "space_group": "R-3", "property": "elastic stiffness", "method": {"name": "r²SCAN, from the stresses under strains of about 1% with the atoms relaxed, at 0 K", "program": "dft", "known_error": "In our tests of r²SCAN on semiconductors and insulators without moments, the bulk modulus was typically 6% from the measured one (167 crystals), and the shear modulus 4%, mostly too high (57)."}, "notes": ["The constants are the independent ones, in Voigt's notation, with x along a and y in the plane of a and b.", "The first three moduli are a polycrystal's, as Hill's means of Reuss's and Voigt's bounds, and they give the sound speeds and the Debye temperature. The hydrostatic bulk modulus is a single crystal's, in the limit of zero pressure. The minimum conductivity is Cahill's estimate of what vibrations alone would carry in the same solid fully disordered, at high temperature, and isn't the crystal's.", "An elastically stable crystal can still have unstable vibrations."], "structure": {"cell": {"a": 11.304, "c": 13.877}, "sites": [["Co", "6c", 0, 0, 0.2447], ["Co", "18f", 0.0004, 0.4981, 0.7563], ["Ge", "18f", 0.0109, 0.8376, 0.3396], ["Ge", "18f", 0.0602, 0.4557, 0.6057], ["S", "18f", 0.0189, 0.8381, 0.8345], ["S", "18f", 0.0538, 0.4529, 0.1002]], "relaxed_in": "r²SCAN", "starting_structure": "a calculated one from the Materials Project"}, "values": {"bulk_modulus_GPa": 119, "shear_modulus_GPa": 91.7, "young_modulus_GPa": 219, "poisson_ratio": 0.19, "elastically_stable": true, "elastic_constants_GPa": {"C11": 236, "C12": 54.0, "C13": 63.5, "C33": 235, "C44": 97.7, "C14": 10.5, "C15": -0.9}, "density_g_per_cm3": 5.6, "hydrostatic_bulk_modulus_GPa": 119, "bulk_modulus_bounds_GPa": [119, 119], "shear_modulus_bounds_GPa": [91.1, 92.3], "universal_anisotropy_index": 0.07, "bulk_over_shear_modulus": 1.3, "young_moduli_along_x_y_z_GPa": [211, 211, 207], "linear_compressibilities_along_x_y_z_per_TPa": [2.86, 2.86, 2.71], "longitudinal_sound_speed_km_per_s": 6.56, "transverse_sound_speed_km_per_s": 4.04, "mean_sound_speed_km_per_s": 4.46, "debye_temperature_K": 527, "minimum_lattice_thermal_conductivity_W_per_m_K": 1.3}, "measured": ["Measured on CoGe1.5S1.5 (alloy, skutterudite-type, ordered anions, R3): density 5.57 g/cm³ (298 K, X-ray density).", "Measured on Co2Ge3S3 (R3): density 5.54 g/cm³ (directly measured density)."], "ground_state": {"method": "r²SCAN", "program": "dft", "energy_above_hull_meV_per_atom": 0, "magnetic_order": "none"}, "notes_on_the_results": {"notes": ["The remaining notes are on the crystal's structure and ground state.", "At its size, the gap in r²SCAN is typically 20 to 40% too narrow, by our tests, and can be under half the real one."]}, "run_times": {"this_property": ["r²SCAN relaxation in a fixed cell for the elastic constants (32 atoms, 108 k-points, 4 steps): 6 s on one H100 GPU.", "r²SCAN relaxation in a fixed cell for the elastic constants, 3 runs (32 atoms, 108 k-points, 4 steps): 2.0 to 4.1 min each on 16 vCPUs (AMD EPYC), summing to 8.7 min.", "Together these used 2.3 vCPU-hours and 6 s of an H100."]}}